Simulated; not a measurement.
{"formula": "VGa", "space_group": "P4/mmm", "property": "relaxed structure and formation energy", "method": {"name": "r²SCAN", "program": "dft", "known_error": "On magnetic metals in our tests, it missed measured formation enthalpies by 0.08 eV per atom and volumes by 2% on average. Its competing phases and elements may have used one too. Put on one zero, their energies agreed within 0.13 meV per atom in nine of ten, but about one magnetic run in fifty ended in another state."}, "notes": ["A learned potential took the relaxation's first steps, and DFT finished it. No distortion of lower symmetry was looked for, except any that an order of spins or orbitals brings, so the crystal may be unstable against one.", "The hull is built from a list of measured and predicted phases of these elements, in the same method. Most of those were relaxed by a learned potential and then loosely by DFT, which in a few left the potential's cell as it was.", "In our tests the cohesive energies of 22 transition metals missed by 0.4 eV per atom on average, and a compound carries its elements' errors in proportion.", "The states at the Fermi level are averaged over about 0.1 eV.", "The formation energy is relative to bcc V and α-Ga.", "r²SCAN can give a metal moments that are too large, or that the real one lacks, and can choose the wrong order.", "r²SCAN's large moments on V made several metals' volumes over 5% too large in our tests."], "caution": "Some of these results are doubtful; see the notes after them.", "values": {"formation_energy_eV_per_atom": -0.302, "energy_above_hull_meV_per_atom": 0, "cohesive_energy_eV_per_atom": 4.06, "band_gap_eV": 0.0, "states_at_fermi_level_per_eV_per_atom": 0.5, "unenhanced_sommerfeld_coefficient_mJ_per_K2_per_mol_of_atoms": 1.19, "density_g_per_cm3": 6.98, "volume_Å3_per_atom": 14.36, "magnetic_order": "antiferromagnetic", "kind_of_order_is_decided_in_this_method": true, "net_moment_μB_per_formula_unit": 0.0, "dimensions_of_bonding": 3, "is_polar": false, "nearest_neighbours_Å": {"Ga–Ga": 2.73, "V–V": 2.73}, "neighbours": {"V": "4 V at 2.73 Å and 8 Ga at 2.73 Å [cuboctahedron]", "Ga": "4 Ga at 2.73 Å and 8 V at 2.73 Å [cuboctahedron]"}, "lowest_mixture_of_other_formulas": [{"formula": "V2Ga5", "space_group": "P4/mbm", "share_of_atoms": 0.538, "formation_energy_eV_per_atom": -0.305, "structure_is_from": "the Materials Project"}, {"formula": "V3Ga", "space_group": "Fm-3m", "share_of_atoms": 0.462, "formation_energy_eV_per_atom": -0.278, "structure_is_from": "our own calculations"}], "energy_above_that_mixture_meV_per_atom": -9}, "measured": ["Measured on GaV (phase not stated): band gap 0 eV (a metal, no gap)."], "structure": {"cell": {"a": 2.726, "c": 3.866}, "sites": [["V", "1a", 0, 0, 0], ["Ga", "1d", 0.5, 0.5, 0.5]], "relaxed_in": "r²SCAN", "before_relaxation": {"source": "a calculated one from the Alexandria database", "space_group": "P4/mmm", "cell": {"a": 2.66, "c": 3.967}, "sites": [["V", "1a", 0, 0, 0], ["Ga", "1d", 0.5, 0.5, 0.5]]}}, "notes_on_the_results": {"notes": ["Learned potentials relaxed some other structures of this formula and put them higher, and DFT didn't calculate them, so one may still be lower."]}, "run_times": {"relaxation_and_ground_state": ["The learned potential PET-OMat, first guess at the structure, which DFT may not use (2 atoms): 7 s on 4 vCPUs (Intel Xeon).", "r²SCAN single point, 19 runs: from 5 s (2 atoms, 294 k-points, spin-polarised) to 20 s (4 atoms, 1,458 k-points, spin-polarised, light settings) on 4 vCPUs (AMD EPYC), summing to 3.0 min.", "r²SCAN relaxation, 5 runs: from 11 s (2 atoms, 3,042 k-points, 5 steps) to 21 s (2 atoms, 2,916 k-points, spin-polarised, 6 steps) on 4 vCPUs (AMD EPYC), summing to 84 s.", "r²SCAN relaxation (4 atoms, 3,456 k-points, spin-polarised, 5 steps): 11 s on 16 vCPUs (AMD EPYC).", "r²SCAN single point with band energies (4 atoms, 3,456 k-points, bands at 301 k-points, spin-polarised): 9 s on 16 vCPUs (AMD EPYC).", "Together these used 23 vCPU-minutes."]}}